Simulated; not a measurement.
{"formula": "Cu2HgGeTeSe3", "space_group": "Cm", "property": "relaxed structure and formation energy", "method": {"name": "r²SCAN+rVV10", "program": "dft", "known_error": "On compounds with a large volume per atom in our tests, it missed measured formation enthalpies by 0.06 eV per atom and volumes by 1.7% on average. Its competing phases and elements may have used any of our builds. Put on one zero, their energies agreed within 0.13 meV per atom in nine of ten, but about one magnetic run in fifty ended in another state."}, "notes": ["A learned potential took the relaxation's first steps, and DFT finished it. No distortion of lower symmetry was looked for, except any that an order of spins or orbitals brings, so the crystal may be unstable against one.", "The values with spin–orbit coupling rest on a further run, with no atom moved. All the others leave it out.", "The hull is built from a list of measured and predicted phases of these elements, in the same method. Most of those were relaxed by a learned potential and then loosely by DFT, which in a few left the potential's cell as it was.", "In our tests the cohesive energies of 22 transition metals missed by 0.4 eV per atom on average, and a compound carries its elements' errors in proportion.", "A label such as Se1 counts that element's sites, in the structure's order.", "Our list of phases has no other structure of this formula, so none was compared.", "r²SCAN+rVV10 puts Cu's and Ag's filled d levels too high, so such a compound's gap is typically 0.6 to 1.1 eV too narrow, and can close."], "caution": "Some of these results are doubtful; see the notes after them.", "values": {"formation_energy_eV_per_atom": -0.236, "energy_above_hull_meV_per_atom": 25, "cohesive_energy_eV_per_atom": 3.2, "band_gap_eV": 0.0, "states_at_fermi_level_per_eV_per_atom": 0.011, "unenhanced_sommerfeld_coefficient_mJ_per_K2_per_mol_of_atoms": 0.03, "density_g_per_cm3": 6.58, "volume_Å3_per_atom": 24.14, "magnetic_order": "none", "formation_energy_with_spin_orbit_eV_per_atom": -0.237, "band_gap_with_spin_orbit_eV": 0.0, "states_at_fermi_level_with_spin_orbit_per_eV_per_atom": 0.013, "dimensions_of_bonding": 3, "is_polar": true, "nearest_neighbours_Å": {"Cu–Se": 2.39, "Ge–Se": 2.41, "Cu–Te": 2.54, "Hg–Se": 2.68}, "neighbours": {"Cu": "3 Se (1 at 2.39 and 2 at 2.41 Å) and 1 Te at 2.54 Å [CuSe₃Te tetrahedron, angles 101 to 120°]", "Hg": "3 Se (1 at 2.68 and 2 at 2.70 Å) and 1 Te at 2.77 Å [HgSe₃Te tetrahedron]", "Ge": "3 Se (1 at 2.41 and 2 at 2.42 Å) and 1 Te at 2.60 Å [GeSe₃Te tetrahedron, angles 101 to 115°]", "Te": "2 Cu at 2.54 Å, 1 Ge at 2.60 Å and 1 Hg at 2.77 Å", "Se1": "2 Cu at 2.39 Å, 1 Ge at 2.41 Å and 1 Hg at 2.68 Å", "Se2": "2 Cu at 2.41 Å, 1 Ge at 2.42 Å and 1 Hg at 2.70 Å"}, "shortest_distances_of_other_pairs_Å": {"Cu–Cu": 3.91, "Cu–Hg": 3.95, "Cu–Ge": 3.97}, "lowest_mixture_of_other_formulas": [{"formula": "Cu5Ge2Se7", "space_group": "C2", "share_of_atoms": 0.7, "formation_energy_eV_per_atom": -0.299, "structure_is_by_analogy": true}, {"formula": "HgTe", "space_group": "F-43m", "share_of_atoms": 0.25, "formation_energy_eV_per_atom": -0.161, "structure_is_from": "the Materials Project"}, {"formula": "GeSe", "space_group": "R-3m", "share_of_atoms": 0.05, "formation_energy_eV_per_atom": -0.242, "structure_is_from": "Alexandria"}], "energy_above_that_mixture_meV_per_atom": 25}, "structure": {"cell": {"a": 8.31, "b": 8.282, "c": 6.941, "beta": 126.05}, "sites": [["Cu", "4b", 0, 0.236, 0], ["Hg", "2a", 0.49, 0, 0.483], ["Ge", "2a", 0.9752, 0, 0.4796], ["Te", "2a", 0.3611, 0, 0.7716], ["Se", "2a", 0.8885, 0, 0.7549], ["Se", "4b", 0.3536, 0.2706, 0.2137]], "relaxed_in": "r²SCAN+rVV10", "before_relaxation": {"source": "a calculated one from the Open Quantum Materials Database", "space_group": "Cm", "cell": {"a": 8.436, "b": 8.434, "c": 7.06, "beta": 125.99}, "sites": [["Cu", "4b", 0, 0.2382, 0], ["Hg", "2a", 0.4985, 0, 0.4857], ["Ge", "2a", 0.9785, 0, 0.4803], ["Te", "2a", 0.365, 0, 0.7709], ["Se", "2a", 0.8963, 0, 0.7616], ["Se", "4b", 0.3549, 0.2697, 0.2144]]}}, "notes_on_the_results": {"notes": ["The states at the Fermi level are averaged over about 0.1 eV. The mesh of k-points doesn't resolve so few, so they and the Sommerfeld coefficient are only rough.", "Through its 1 Te and 3 Se, Cu shares corners with 4 Cu (Cu–Se/Te–Cu 110 to 120°), 4 Hg and 4 Ge. Through its 1 Te and 3 Se, Hg shares corners with 8 Cu and 4 Ge. Through its 1 Te and 3 Se, Ge shares corners with 8 Cu and 4 Hg.", "The formation energy is relative to fcc Cu, solid Hg, diamond Ge, trigonal Te and trigonal Se.", "The GeSe in the mixture lies 29 meV per atom below a measured form, which is in space group Pnma (COD 1528768).", "No lower state came from starting with parallel spins.", "Any gap is under 0.05 eV, as the valence and conduction bands touch or nearly do. They are at most 0.01 eV apart.", "With spin–orbit coupling it has no gap, as the valence and conduction bands overlap by at least 0.04 eV. Without it there is none, as they touch."]}, "run_times": {"relaxation_and_ground_state": ["The learned potential PET-MAD, first guess at the structure, which DFT may not use (8 atoms): 18 s on 4 vCPUs (Intel Xeon).", "r²SCAN+rVV10 single point, 5 runs (8 atoms): from 20 s (60 k-points, spin-polarised) to 39 s (180 k-points, spin-polarised, light settings) on 4 vCPUs, summing to 2.7 min.", "r²SCAN+rVV10 relaxation (8 atoms, 200 k-points, 6 steps): 51 s on 4 vCPUs (Intel Xeon 6975P-C).", "r²SCAN+rVV10 single point with band energies, 3 runs (8 atoms, 245 k-points): from 22 s (bands at 9 k-points) to 81 s (bands at 294 k-points) on 4 vCPUs, summing to 2.4 min.", "r²SCAN+rVV10 single point with band energies (8 atoms, 245 k-points, bands at 1,052 k-points): 6 s on one H100 GPU.", "r²SCAN+rVV10 single point with density of states (8 atoms, 100 k-points, 800-point k-mesh for the density of states): 73 s on 4 vCPUs (Intel Xeon 6975P-C).", "r²SCAN+rVV10+SOC single point with density of states (8 atoms, 100 k-points, 800-point k-mesh for the density of states): 1.9 min on 16 vCPUs (AMD EPYC).", "r²SCAN+rVV10+SOC single point with band energies (8 atoms, 100 k-points, bands at 11 k-points): 72 s on 4 vCPUs (Intel Xeon 6975P-C).", "Together these used 65 vCPU-minutes and 6 s of an H100."]}}